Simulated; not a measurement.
{"formula": "Ca2Ta2O7", "space_group": "Fd-3m", "property": "effective masses", "method": {"name": "r²SCAN without spin–orbit coupling or phonons, as the bare bands' conductivity masses, averaged over each edge's carriers at 300 K", "program": "The DFT code and BoltzTraP2 26.3.1", "known_error": "In our tests against HSE06 with spin–orbit coupling, r²SCAN's mean masses were 8% off for the electrons of 12 semiconductors and 13% off for the holes of nine, which were mostly too light."}, "notes": ["The distance to the next band is the least at one k-point, among the states within 0.1 eV of the edge.", "Spin–orbit coupling on its heavy atoms can change the masses markedly.", "The remaining notes are on the crystal's structure and ground state.", "A real form can lie above another if it is made at high pressure or temperature. DFT can also misrank two forms, as r²SCAN puts rutile above anatase, and hcp Co above bcc.", "The gap in r²SCAN is typically 20 to 30% too narrow, by our tests."], "values": {"electron_mass_mₑ": 0.85, "electron_density_of_states_mass_mₑ": 1.3, "effective_density_of_conduction_states_at_300_K_per_cm3": 3.5e+19, "conduction_bottom_at": "Γ", "distance_to_the_next_conduction_band_eV": 0.0, "hole_mass_mₑ": 2.8, "hole_density_of_states_mass_mₑ": 5.2, "effective_density_of_valence_states_at_300_K_per_cm3": 3e+20, "valence_top_at": "Γ", "distance_to_the_next_valence_band_eV": 0.0}, "structure": {"origin_choice": 2, "cell": {"a": 10.432}, "sites": [["Ca", "16c", 0, 0, 0], ["Ta", "16d", 0.5, 0.5, 0.5], ["O", "8a", 0.125, 0.125, 0.125], ["O", "48f", 0.4326, 0.125, 0.125]], "relaxed_in": "r²SCAN", "starting_structure": "a measured one from the Crystallography Open Database"}, "ground_state": {"method": "r²SCAN", "program": "dft", "energy_above_hull_meV_per_atom": 15, "magnetic_order": "none"}, "notes_on_the_results": {"notes": ["Two bands meet at the conduction bottom.", "Three bands meet at the valence top.", "The remaining notes are on the crystal's structure and ground state.", "The crystal lies 15 meV per atom above another structure of this formula, one built by analogy with a form of Ca₂Nb₂O₇, in space group P2_1."]}, "run_times": {"this_property": ["r²SCAN single point with band energies, 2 runs (22 atoms, 3×3×3 k-mesh): 8 s (bands at 16 k-points) and 9 s (bands at 29 k-points) on 4 vCPUs (AMD EPYC).", "r²SCAN single point with band energies, 3 runs (22 atoms, 3×3×3 k-mesh): from 8 s (bands at 77 k-points) to 37 s (bands at 320 k-points) on 16 vCPUs, summing to 75 s.", "BoltzTraP2, band interpolation and Boltzmann transport (22 atoms, 8 bands, 98 irreducible k-points): 4 s on 4 vCPUs (AMD EPYC).", "Together these used 21 vCPU-minutes."]}}